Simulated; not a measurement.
{"title": "A matched pair for the selective deposition of Ru: Ru(EtCp)₂, with C₆H₆ as the inhibitor, on Ru(0001) and on SiOCH", "precursor": "Ru(EtCp)₂ [bis(ethylcyclopentadienyl)ruthenium]", "inhibitor": "C₆H₆ [benzene]", "series": ["Selective deposition: Ru(EtCp)₂ [bis(ethylcyclopentadienyl)ruthenium], after each inhibitor, on two surfaces. The first is bare Ru(0001), and the second is methylated amorphous SiO₂ (a model of SiOCH), with 2.8 Si–CH₃ and 1.4 OH per nm²"], "method": "Plane-wave PAW DFT, on periodic slabs. Learned potentials quenched any glass and proposed the poses and paths, and r²SCAN+rVV10 refined the lowest, so it gives the structures, bond lengths and charges. The other functionals' energies are single points on those structures, with hybrids only where the slab has a gap. A lower pose or path may exist, and only a few sorts of first reaction were searched. On a layer those were up to three sorts at what is left of the surface, and one attack on the inhibitor.", "known_errors": "Such calculations failed our test of whether they predict a measured selectivity. A kinetic rule, which we fixed beforehand, turned their energies into a call of growth on one surface, on the other, or with no selectivity. It was right for 22 of 50 published cases (44%), where always saying “no selectivity” is right for 25. Of the 25 selective cases it got 6 and had 3 backwards, and it called 9 of the other 25 selective. Where all the functionals agreed it was right for 19 of 38. On 24 further cases it got 11, as does that same guess. This tests the slabs, the energies and that rule together, and says nothing of any one energy's accuracy. The simpler comparisons of rates that are given here weren't tested themselves, and neither they nor the methods' agreement should be read as a forecast of whether or where a film grows. Each surface is one small, ideal patch, which is taken to stay as it is. A rate is that of the most reactive site that was found, however scarce, so a face with few such sites can seem as reactive as one with many. Steps, grain boundaries, dirt, later reactions, the precursor's decomposition in the gas and the growth of nuclei are left out, so a ratio of first steps' rates isn't a film's selectivity. This method's transition states missed our check against measurements: r²SCAN+rVV10 put 18 of 19, mostly of small molecules on silicon and metals, lower against the gas than experiments do, and was off by 0.38 eV on average (76% of their mean size, or 3.7 decades in a rate at 250 °C), and rev-vdW-DF2 by 0.30 eV (59%). A second check judged r²SCAN+rVV10's mean errors by pass marks that we fixed beforehand. Its measurements are mostly of small molecules, and its desorptions mostly of weakly bound ones, near 200 K. The 55 free-energy barriers to desorption from metals were 22% off, mostly too high, which passes, but is no better than guessing one value for all (rev-vdW-DF2 was 30% off, mostly too low, and misses). Without Au and Ag r²SCAN+rVV10's error is 32%, which would miss. The 31 on bare oxides and graphite were 18% off, which passes (rev-vdW-DF2 was 29% off, and misses). The 20 prefactors of desorption were 1.5 decades off, mostly too high, which only just passes, but is no better than guessing one value for all. The 16 free-energy barriers to a first reaction on metals were 26% off, mostly too low, which misses (rev-vdW-DF2 was 26% off, mostly too low, and misses). The 14 free-energy barriers to a layer's decomposition on metals were 51% off, mostly too high, which misses, and is no better than guessing one value for all (rev-vdW-DF2 was 50% off, and misses). The worst was four times too high, in a perfect layer that left its fragments no free site, and 3 more layers gave no value. The 10 chances that a precursor reacts at a collision were 4.2 decades off, too high in 8, which misses, and is no better than guessing one value for all (rev-vdW-DF2 was 4.0 decades off, too high in 8, and misses). About half of those references are our estimates from the dose that saturates a face, whereas the calculation is for its best site. The 12 chances that H₂ or CH₄ reacts at a collision with a metal were 1.6 decades off, too high in 12, which passes (rev-vdW-DF2 was 1.0 decades off, too high in 10, and passes). The 43 full layers' densities were 27% off, which misses. On metals the outcome was right for 42 of 43 molecules that react on heating, and 18 of 27 that leave whole, which misses. Another 5 of its slowest cases hadn't ended. No rate was checked for a precursor of Mo, Ru or Hf, on a native oxide, or for any precursor on a layer. The SiOCH slab may not be in its lowest form. ", "definitions": "Energies are electronic ones, in eV, with no zero-point term. A binding energy, a top and a reaction energy count from the surface and the molecule apart, and are negative where they lie lower. A reaction's top is its highest saddle, or what stands in for one, and its products may lie higher still. Its barrier is that top above the whole molecule's bound state, as it's given. No barrier was searched between that state and the gas or a path's start, so the desorption barrier is taken as the binding's size. A reaction's values are those of the site where its path was followed, and its product may lie lower at another. A table of the fastest reaction's rates takes each method's own fastest at each temperature. But on a layer each reaction's way in from the gas was followed too, and gives the top where it's the harder step. A star marks what is bound to the surface, and ·H a molecule or ligand that has taken up a hydrogen.", "rates": {"about": "Rates are by transition-state theory, from each named method's energies on r²SCAN+rVV10's structures, with a value for each temperature. The spread is the range of the methods' logarithms. rev-vdW-DF2 and optB88-vdW are close kin, so their agreement shows little. Gases are ideal, with their translation, rigid rotation, symmetry number and spin. Calculated vibrations are r²SCAN+rVV10's harmonic ones, of the whole molecule and of the surface's light atoms that it engages. A small imaginary one counts as real, and any under 50 cm⁻¹ is raised to that. Estimated vibrations come from a rule of ours, which turns a gas's rigid motions into soft vibrations and is fitted to calculated ones, so their prefactors are only typical ones. On 919 calculated states, most of them outside that fit, it misses the free energy's thermal part by 12% on average (about 13-fold in a rate at 280 °C), and by far more with bulky ligands, so it's shifted to match a like calculated state where there is one. For a bulky precursor that is bonded or reacting on an insulator's layer, that shift instead comes from fits of ours to how tightly its structure is held, made on about 4,000 calculated states. With each face left out in turn, they miss those states' thermal part by 5% on average (about threefold in a rate at 250 °C). They're less sure in the most crowded states, and at a top that is no saddle. On a conductor's layer the same fits are used, and are less sure, since they were made on insulators. They're corrected there by half of their mean miss on the clean face, for that precursor or else for others. Every site is taken to cover 0.2 nm², to match the calculated one, to ignore its neighbours and to trap each molecule that strikes it while it's empty. Desorption follows from that by detailed balance. “At once” marks a constant over kT/h, about 10¹³ s⁻¹, where this theory fails and no spread is given. A reaction's rate is how fast an unreacted site is converted for good, if that were its only reaction. A product can fall back until its by-product leaves, or until a further step uses it up, which is assumed to take a second. Only the time that a site spends unreacted is counted, so a rate can exceed that step's. An H atom that splits off an arriving molecule on a metal is assumed not to return. The rate includes the wait for a molecule, so it can't exceed the collisions, and methods that all reach that limit may still differ on the barrier. Tunnelling, other conformers and a weakly bound molecule's free gliding are left out, so the spread isn't the whole error. These are single steps on an ideal face, and not rates of growth.", "celsius": [150, 250, 350], "pressures_Pa": {"precursor": 10, "inhibitor": 100}}, "surfaces": {"Ru(0001)": {"is": "bare Ru(0001)", "work_function_eV": {"r²SCAN+rVV10": 5.15}}, "SiOCH": {"is": "methylated amorphous SiO₂ (a model of SiOCH), with 2.8 Si–CH₃ and 1.4 OH per nm²", "note": "This is one patch of 1.5 nm² of one glass, whose sites differ from each other and from other patches'. It has strained small rings, and hollows about 5 Å deep. Its methyls are all on top, where a real low-k film also has them inside, and often pores.", "slab's_band_edges_from_the_vacuum_eV": {"r²SCAN+rVV10": {"highest_filled": -7.73, "lowest_empty": -1.43}, "HSE06-D3(BJ)": {"highest_filled": -8.57, "lowest_empty": -1.24}}}}, "precursor_on_the_clean_surfaces": {"Ru(0001)": {"cell": "1.01 nm², 64 atoms before the gas, 3×3 k-points and 510 eV", "doubts": ["Some of these results are doubtful; see the notes after them."], "whole_molecule": {"held_by": "3 bonds between its Ru and the face's Ru and 5 bonds between its C and the face's Ru", "shortest_distances_Å": {"its Ru to the face's Ru": 2.56, "its C to the face's Ru": 2.14}, "its_most_stretched_bond": "Ru–C, by 114%", "bader_charge_of_the_bound_molecule_e": -0.38, "binding_energy_eV": {"r²SCAN+rVV10": -3.15, "rev-vdW-DF2": -2.7, "optB88-vdW": -2.62, "spread": "0.53 eV (17%)"}, "vibrations": "calculated", "desorption": {"log10_prefactor_per_second_at_250_C": 18.1, "log10_rate_constant_per_second": {"r²SCAN+rVV10": [-20.3, -13.0, -8.0], "rev-vdW-DF2": [-15.0, -8.6, -4.3], "optB88-vdW": [-14.0, -7.9, -3.7], "spread": [6.3, 5.1, 4.3]}}}, "fastest_reaction_by_r²SCAN+rVV10_at_250_C": {"equation": "Ru(EtCp)₂ → C₁₄H₁₇Ru* + H*, by C–H scission", "doubts": ["Its top is the highest structure on the lowest way through all that DFT's search calculated, and may be no true saddle.", "Some of these results are doubtful; see the notes after them."], "sort": "scission of one of its C–H bonds", "lengths_at_its_top_Å": {"C–H, parting": 1.44}, "bader_charge_of_the_gas's_atoms_at_its_end_e": -0.59, "barrier_eV": {"r²SCAN+rVV10": 0.21, "rev-vdW-DF2": 0.18, "optB88-vdW": 0.22, "spread": "0.04 eV (19%)"}, "reaction_energy_eV": {"r²SCAN+rVV10": -3.94, "rev-vdW-DF2": -3.44, "optB88-vdW": -3.31, "spread": "0.63 eV (16%)"}, "vibrations": "calculated", "log10_prefactor_per_second_at_250_C": 13.0, "notes_on_the_results": {"doubts": ["An approximate top stands in for its transition state, so its rate is rough.", "On its path the molecule comes near its periodic image, so the values include that contact."]}}, "log10_rate_of_the_fastest_reaction_per_site_per_second": {"r²SCAN+rVV10": [4.2, 4.1, 4.1], "rev-vdW-DF2": [4.2, 4.1, 4.1], "optB88-vdW": [4.2, 4.1, 4.1], "spread": [0.0, 0.0, 0.0]}, "other_reactions": [{"equation": "Ru(EtCp)₂ → Ru(EtCp)* + EtCp*", "no_result": "DFT followed it, but its top, its product or its rate was unsound, so its values are left out. As calculated it wasn't clearly faster than those that are given, though it might be."}], "notes_on_the_results": {"doubts": ["The bound molecule comes within 2.3 Å of its periodic image, so its energy includes that contact.", "The bound molecule has a bond far longer than in the gas (Ru–C, by 114%), so it's only loosely called whole. Its binding, and the barriers that count from it, are those of a molecule that has already opened or partly come apart."]}}, "SiOCH": {"cell": "1.45 nm², 109 atoms before the gas, 1×1 k-points and 540 eV", "whole_molecule": {"held_by": "no bond or hydrogen bond, going by distances", "shortest_distances_Å": {"its C to the face's H": 2.1}, "bader_charge_of_the_bound_molecule_e": 0.03, "binding_energy_eV": {"r²SCAN+rVV10": -0.84, "rev-vdW-DF2": -0.77, "optB88-vdW": -1.1, "HSE06-D3(BJ)": -0.97, "ωB97M-V": -0.9, "spread": "0.33 eV (39%)"}, "vibrations": "calculated", "desorption": {"log10_prefactor_per_second_at_250_C": 17.3, "log10_rate_constant_per_second": {"r²SCAN+rVV10": [8.6, 10.3, 11.4], "rev-vdW-DF2": [9.3, 10.9, 11.9], "optB88-vdW": [5.5, 7.8, 9.3], "HSE06-D3(BJ)": [7.0, 9.0, 10.3], "ωB97M-V": [7.8, 9.6, 10.8], "spread": [3.8, 3.1, 2.6]}}}, "fastest_reaction_by_r²SCAN+rVV10_at_250_C": {"equation": "O–H* + Ru(EtCp)₂ → O–Ru(EtCp)* + EtCpH", "doubts": ["Some of these results are doubtful; see the notes after them."], "sort": "exchange of its EtCp with the face's O–H", "lengths_at_its_top_Å": {"O–H, parting": 1.24, "H–C, forming": 1.35, "Ru–O, forming": 2.17}, "barrier_eV": {"r²SCAN+rVV10": 2.02, "rev-vdW-DF2": 1.98, "optB88-vdW": 1.91, "HSE06-D3(BJ)": 2.21, "ωB97M-V": 2.35, "spread": "0.44 eV (22%)"}, "reaction_energy_with_the_by_product_in_the_gas_eV": {"r²SCAN+rVV10": 1.98, "rev-vdW-DF2": 1.89, "optB88-vdW": 1.57, "HSE06-D3(BJ)": 1.96, "ωB97M-V": 2.02, "spread": "0.45 eV (23%)"}, "desorption_barrier_of_the_by_product_eV": {"r²SCAN+rVV10": 1.73, "rev-vdW-DF2": 1.62, "optB88-vdW": 1.71, "HSE06-D3(BJ)": 1.57, "ωB97M-V": 1.57, "spread": "0.16 eV (9%)"}, "vibrations": "calculated", "log10_prefactor_per_second_at_250_C": 12.2, "notes_on_the_results": {"doubts": ["A stretch of its way has no located saddle, and a higher one may lie there."]}}, "log10_rate_of_the_fastest_reaction_per_site_per_second": {"r²SCAN+rVV10": [-18.6, -14.5, -11.5], "rev-vdW-DF2": [-17.8, -13.6, -10.9], "optB88-vdW": [-13.9, -10.6, -8.3], "HSE06-D3(BJ)": [-18.7, -14.3, -11.4], "ωB97M-V": [-19.5, -15.1, -12.5], "spread": [5.6, 4.5, 4.2]}}}, "inhibitor_on_the_clean_surfaces": {"Ru(0001)": {"cell": "1.01 nm², 64 atoms before the gas, 3×3 k-points and 510 eV", "whole_molecule": {"held_by": "3 bonds between its C and the face's Ru", "shortest_distances_Å": {"its C to the face's Ru": 2.14}, "its_most_stretched_bond": "C–C, by 4%", "bader_charge_of_the_bound_molecule_e": -0.39, "binding_energy_eV": {"r²SCAN+rVV10": -2.77, "rev-vdW-DF2": -2.39, "optB88-vdW": -2.13, "spread": "0.64 eV (23%)"}, "vibrations": "calculated", "desorption": {"log10_prefactor_per_second_at_250_C": 16.9, "log10_rate_constant_per_second": {"r²SCAN+rVV10": [-16.2, -9.8, -5.6], "rev-vdW-DF2": [-11.6, -6.1, -2.5], "optB88-vdW": [-8.5, -3.6, -0.4], "spread": [7.7, 6.2, 5.2]}}}, "fastest_reaction_by_r²SCAN+rVV10_at_250_C": {"equation": "C₆H₆ → C₆H₅* + H*, by C–H scission", "doubts": ["Some of these results are doubtful; see the notes after them."], "sort": "scission of one of its C–H bonds", "lengths_at_its_top_Å": {"C–H, parting": 1.64}, "bader_charge_of_the_gas's_atoms_at_its_end_e": -0.83, "barrier_eV": {"r²SCAN+rVV10": 0.87, "rev-vdW-DF2": 0.85, "optB88-vdW": 0.91, "spread": "0.06 eV (7%)"}, "top_eV": {"r²SCAN+rVV10": -1.9, "rev-vdW-DF2": -1.54, "optB88-vdW": -1.22, "spread": "0.68 eV (36%)"}, "reaction_energy_eV": {"r²SCAN+rVV10": -2.45, "rev-vdW-DF2": -2.05, "optB88-vdW": -1.72, "spread": "0.73 eV (30%)"}, "vibrations": "calculated", "log10_prefactor_per_second_at_250_C": 13.0, "notes_on_the_results": {"doubts": ["By r²SCAN+rVV10 at 250 °C its H could return within a second, so its rate holds only if that H is carried off."]}}, "log10_rate_of_the_fastest_reaction_per_site_per_second": {"r²SCAN+rVV10": [4.0, 5.3, 5.4], "rev-vdW-DF2": [4.3, 5.3, 5.4], "optB88-vdW": [3.6, 5.1, 5.4], "spread": [0.7, 0.2, 0.0]}}, "SiOCH": {"cell": "1.45 nm², 109 atoms before the gas, 1×1 k-points and 540 eV", "whole_molecule": {"held_by": "no bond or hydrogen bond, going by distances", "shortest_distances_Å": {"its C to the face's H": 2.63}, "bader_charge_of_the_bound_molecule_e": 0.03, "binding_energy_eV": {"r²SCAN+rVV10": -0.58, "rev-vdW-DF2": -0.53, "optB88-vdW": -0.75, "HSE06-D3(BJ)": -0.7, "ωB97M-V": -0.65, "spread": "0.22 eV (38%)"}, "vibrations": "calculated", "desorption": {"log10_prefactor_per_second_at_250_C": 15.1, "log10_rate_constant_per_second": {"r²SCAN+rVV10": [9.5, 10.6, 11.3], "rev-vdW-DF2": [10.0, 11.0, 11.6], "optB88-vdW": [7.4, 8.9, 9.8], "HSE06-D3(BJ)": [8.1, 9.4, 10.3], "ωB97M-V": [8.7, 9.9, 10.7], "spread": [2.6, 2.1, 1.8]}}}, "reactions": "None was found, of the sorts that are searched."}}, "inhibitor_layers": {"Ru(0001)": {"form": "a layer of whole C₆H₆ molecules (C₆H₆ → C₆H₆*)", "molecules_in_the_cell": 4, "molecules_per_nm2": 2.5, "height_Å": 2.7, "bonds_to_the_face": {"C–Ru": {"for_each_molecule": 6.0, "mean_Å": 2.24}}, "share_of_the_face_hidden_from_above": 0.86, "widest_opening_with_one_missing_Å": 4.4, "energy_of_adding_the_first_eV": {"r²SCAN+rVV10": -2.83, "rev-vdW-DF2": -2.46, "optB88-vdW": -2.21, "spread": "0.62 eV (22%)"}}, "SiOCH": {"no_layer": "No layer was built, since by r²SCAN+rVV10 the whole molecule leaves within a second even at 100 °C, and no reaction that was found would leave a lasting product within an hour at 1 kPa and up to 400 °C."}}, "precursor_on_a_full_layer": {"Ru(0001)": {"note": "These take the layer as given, though r²SCAN+rVV10 doesn't show it to stay at 350 °C.", "cell": "1.57 nm², with 148 atoms in the slab and its layer, 2×2 k-points and a cutoff of 510 eV", "not_searched": ["No attack on the inhibitor was searched, since none of the usual sorts suits it and this precursor.", "The clean face's reaction Ru(EtCp)₂ → Ru(EtCp)* + EtCp* wasn't searched here."], "whole_molecule": {"held_by": "no bond or hydrogen bond, going by distances", "shortest_distances_Å": {"its H to an inhibitor's H": 2.15}, "height_of_its_Ru_above_the_undisturbed_layer's_highest_heavy_atom_Å": 3.9, "bader_charge_of_the_bound_molecule_e": -0.01, "binding_energy_eV": {"r²SCAN+rVV10": -0.81, "rev-vdW-DF2": -0.7, "optB88-vdW": -0.95, "spread": "0.25 eV (31%)"}, "vibrations": "estimated", "desorption": {"log10_prefactor_per_second_at_250_C": 18.2, "log10_rate_constant_per_second": {"r²SCAN+rVV10": [9.9, 11.5, 12.6], "rev-vdW-DF2": [11.3, 12.6, "at once"], "optB88-vdW": [8.2, 10.2, 11.4], "spread": [3.1, 2.4, null]}}}, "fastest_reaction_by_r²SCAN+rVV10_at_250_C": {"equation": "Ru(EtCp)₂ → C₁₄H₁₇Ru* + H*, by C–H scission", "doubts": ["Some of these results are doubtful; see the notes after them."], "sort": "scission of one of its C–H bonds", "lengths_at_its_top_Å": {"C–H, parting": 1.53}, "barrier_eV": {"r²SCAN+rVV10": 1.78, "rev-vdW-DF2": 1.85, "optB88-vdW": 1.68, "spread": "0.17 eV (10%)"}, "top_eV": {"r²SCAN+rVV10": 0.97, "rev-vdW-DF2": 1.16, "optB88-vdW": 0.72, "spread": "0.44 eV (45%)"}, "reaction_energy_eV": {"r²SCAN+rVV10": 0.22, "rev-vdW-DF2": 0.46, "optB88-vdW": 0.02, "spread": "0.44 eV (200%)"}, "vibrations": "estimated", "log10_prefactor_per_second_at_250_C": 12.4, "notes_on_the_results": {"doubts": ["By r²SCAN+rVV10 at 250 °C its H could return within a second, so its rate holds only if that H is carried off.", "The search moved inhibitors by up to 2.5 Å across the face, and the energies include that. No barrier to those moves was calculated, so the layer may block more than this shows.", "Other bonds changed too, or an inhibitor was pushed up, and the energies include that."]}}, "log10_rate_of_the_fastest_reaction_per_site_per_second": {"r²SCAN+rVV10": [-12.0, -10.1, -8.8], "rev-vdW-DF2": [-14.3, -12.0, -10.3], "optB88-vdW": [-9.1, -7.8, -6.8], "spread": [5.2, 4.2, 3.5]}}}, "comparison": {"about": "These are calculated steps on ideal slabs, and no forecast of whether or where a film grows, even where the methods agree. A rule that we built on such steps called 22 of 50 published cases of selective deposition rightly (44%), where always saying “no selectivity” gets 25. What follows comes from the same states as the rates above. The precursor's uptake is how often an empty site gains it for at least a second. Where the bound molecule stays that long, every collision is assumed to count, less any that a calculated saddle before that state turns back. Otherwise it's the collisions times the chance of its likeliest reaction that leaves its central atom there. It has a range where a product can fall back or carry that atom off, or where the whole molecule, if it ignored its neighbours, would fill most sites but leaves within a second, as the further step that uses that state up takes a second or no time. Where r²SCAN+rVV10 has a by-product leave within that second, its calculated exit is the further step, and gives no range. By our own criterion the inhibitor stays where a lone molecule takes the layer's form within 100 s at 100 Pa, and then can't return to the gas within a second. A form that loses an H to a metal, or an acidic one to a bare metallic nitride's N or a metal's adsorbed O (whose hop to the metal is assumed), stays instead unless it's over 0.2 eV uphill in free energy, with that H adsorbed or gone as H₂ at 0.1 Pa, and always where we lack the H's energy. The layer is then taken to be complete, unless heat removes one of its molecules, or takes one over the top of a scission on a metal (other than a β hydrogen's), within a second, which may only thin it, and the precursor then has no rate. Nor has it where a form that wouldn't last crosses such a top, or loses one of two fragments other than H, sooner than it returns to the gas. Otherwise, where no form stays the surface is taken to be clean, though a few molecules may still break there, and where only another form does, whose layer wasn't calculated, the precursor has no rate. A layer is full by our own cut-off on what a further molecule gains, and a missing molecule's site is as it was before the inhibitor came. Further bonds, cross-links and reactions of a molecule's leftover ligands are left out, and only a few sorts of loss were searched. A form that has given off a by-product is assumed not to return, though on a hydroxylated oxide it might, by taking a neighbouring OH's proton.", "the_inhibitor's_fate": {"Ru(0001)": {"r²SCAN+rVV10": ["stays", "stays", "is thinned by heat"], "rev-vdW-DF2": ["stays", "is thinned by heat", "is thinned by heat"], "optB88-vdW": ["stays", "is thinned by heat", "is thinned by heat"]}, "SiOCH": {"r²SCAN+rVV10": ["doesn't stay", "doesn't stay", "doesn't stay"], "rev-vdW-DF2": ["doesn't stay", "doesn't stay", "doesn't stay"], "optB88-vdW": ["doesn't stay", "doesn't stay", "doesn't stay"], "HSE06-D3(BJ)": ["doesn't stay", "doesn't stay", "doesn't stay"], "ωB97M-V": ["doesn't stay", "doesn't stay", "doesn't stay"]}}, "log10_of_the_precursor's_uptake_on_Ru(0001)_over_that_on_SiOCH": {"without the inhibitor": {"r²SCAN+rVV10": ["18.8 to 22.8", 18.6, 15.6], "rev-vdW-DF2": ["19.1 to 22.0", 17.8, 15.0], "optB88-vdW": ["14.4 to 18.1", 14.7, 12.4], "spread": [4.7, 3.9, 3.2]}}, "at_250_C": {"the inhibitor": "By r²SCAN+rVV10, on Ru(0001) the inhibitor stays, and on SiOCH it doesn't stay. On Ru(0001) the full layer's last molecule desorbs in about 10^0 s. On Ru(0001) no rate is given for the layer's loss by H₂. By rev-vdW-DF2 and optB88-vdW, on Ru(0001) it is thinned by heat. The film's own surface is like Ru(0001), so in this model further doses of the inhibitor would fare on the film as they do there.", "without the inhibitor": "By r²SCAN+rVV10, on Ru(0001) the precursor binds by 3.2 eV and stays, and is assumed to be taken up at every collision, which is an upper limit, as any barrier on its way in is left out. On Ru(0001) its bound state already has a bond far longer than in the gas, and so is partly reacted. On SiOCH the precursor is taken up by reacting (O–H* + Ru(EtCp)₂ → O–Ru(EtCp)* + EtCpH), at under 10^-10 s⁻¹. On SiOCH part of that reaction's way has no calculated top, so the rate may be too high. Its calculated uptake is at least tenfold faster on Ru(0001) by all 3 methods."}}, "run_times": {"about": "Measured hours of all the calculations that this pair draws on, most of which other records share. A card is a GPU.", "programs": ["dft", "dft", "PET-MAD-S 1.6.0", "simple-dftd3 1.7"], "r²SCAN+rVV10": {"core_hours": 1176.94, "card_hours": 0.3}, "rev-vdW-DF2": {"core_hours": 113.63}, "optB88-vdW": {"core_hours": 122.76}, "HSE06-D3(BJ)": {"core_hours": 0.15, "card_hours": 0.04}, "ωB97M-V": {"core_hours": 0.32, "card_hours": 0.1}, "searches, and other runs": {"core_hours": 244.98, "card_hours": 0.13}}}